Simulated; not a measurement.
{"series": "dissociative adsorption, as the face changes (reaction: NH₂N(CH₃)₂(g) → NH₂* + N(CH₃)₂*; crystal: InN; cover of the other sites: none)", "what_changes": "the face", "about": "These values are gathered from the members' own records, and the series may have further members that aren't given here. A pair of members is compared in the methods that have both. The methods disagree on it if two put it in opposite orders, each by more than any stated margin, and it's otherwise too close to tell if one is within that margin. Signs are counted likewise. A percentage is null where the mean size is within the margin. Agreement between methods doesn't show that they're right.", "quantities": [{"quantity": "the barrier from the lowest earlier minimum on the surface to the saddle, in eV", "methods_and_checks": ["Plane-wave PAW DFT on slabs in the DFT code, with no zero-point terms. A learned potential proposed the structures, r²SCAN+rVV10 converged them, and any other method is a single point on those. This sort of step missed our check against measurements. Against 3 measured activation energies of hydrides' and HCl's sticking on Si(001) and Ge(001), with zero-point terms added and the lowest of our mechanisms for each, r²SCAN+rVV10 was off by 0.33 eV on average (98% of their mean size), and too low in each. On the same structures the error was 0.26 eV (77%) in HSE06-D3(BJ), 0.21 eV (62%) in rev-vdW-DF2, 0.19 eV (57%) in RPBE. An apparent activation energy of sticking is only a rough measure of the saddle's energy from the gas. RPBE has no dispersion term, so can put a state that dispersion binds, as it does a large adsorbed molecule, far too high. The methods' agreement is therefore also counted without it."], "members": [{"member": "(0001)-2×2 with metal adatoms, at an adatom and the nearest rest atom (bare In and bare In)", "note": "Its own record lists a doubt. One of its states has partly filled levels, and so no true spin state.", "r²SCAN+rVV10": 0.82, "HSE06-D3(BJ)": 1.11, "rev-vdW-DF2": 0.77, "RPBE": 0.71}, {"member": "(10-10), at two bonded surface atoms (bare In and bare N)", "note": "Its own record lists a doubt. In its lowest product a fragment is also bonded to a further atom of the surface, and other members may have missed such a form. The program warned of one of its states in HSE06-D3(BJ).", "r²SCAN+rVV10": 2.53, "HSE06-D3(BJ)": 2.8, "rev-vdW-DF2": 2.14, "RPBE": 2.4}], "agreement": {"margin": 0.03, "all methods but RPBE": {"on_each_member's_sign": {"agree": 2, "disagree": 0}, "on_each_pair's_order": {"agree": 1, "disagree": 0}}, "all methods": {"on_each_member's_sign": {"agree": 2, "disagree": 0}, "on_each_pair's_order": {"agree": 1, "disagree": 0}}, "HSE06-D3(BJ) against r²SCAN+rVV10": {"on_each_member's_sign": {"agree": 2, "disagree": 0}, "on_each_pair's_order": {"agree": 1, "disagree": 0}, "mean_difference": 0.28, "mean_absolute_difference_as_percent_of_the_mean_size": 16.7, "mean_absolute_difference_in_changes_between_members_as_percent_of_their_mean_size": 1.2}, "rev-vdW-DF2 against r²SCAN+rVV10": {"on_each_member's_sign": {"agree": 2, "disagree": 0}, "on_each_pair's_order": {"agree": 1, "disagree": 0}, "mean_difference": -0.22, "mean_absolute_difference_as_percent_of_the_mean_size": 13.1, "mean_absolute_difference_in_changes_between_members_as_percent_of_their_mean_size": 19.9}, "RPBE against r²SCAN+rVV10": {"on_each_member's_sign": {"agree": 2, "disagree": 0}, "on_each_pair's_order": {"agree": 1, "disagree": 0}, "mean_difference": -0.12, "mean_absolute_difference_as_percent_of_the_mean_size": 7.2, "mean_absolute_difference_in_changes_between_members_as_percent_of_their_mean_size": 1.2}}}, {"quantity": "the largest rise on the whole way from the reactants to the products, any desorption included, in eV", "methods_and_checks": ["Plane-wave PAW DFT on slabs in the DFT code, with no zero-point terms. A learned potential proposed the structures, r²SCAN+rVV10 converged them, and any other method is a single point on those. This sort of step missed our check against measurements. Against 3 measured activation energies of hydrides' and HCl's sticking on Si(001) and Ge(001), with zero-point terms added and the lowest of our mechanisms for each, r²SCAN+rVV10 was off by 0.33 eV on average (98% of their mean size), and too low in each. On the same structures the error was 0.26 eV (77%) in HSE06-D3(BJ), 0.21 eV (62%) in rev-vdW-DF2, 0.19 eV (57%) in RPBE. An apparent activation energy of sticking is only a rough measure of the saddle's energy from the gas. RPBE has no dispersion term, so can put a state that dispersion binds, as it does a large adsorbed molecule, far too high. The methods' agreement is therefore also counted without it."], "members": [{"member": "(0001)-2×2 with metal adatoms, at an adatom and the nearest rest atom (bare In and bare In)", "note": "Its own record lists a doubt. One of its states has partly filled levels, and so no true spin state.", "r²SCAN+rVV10": 0.82, "HSE06-D3(BJ)": 1.11, "rev-vdW-DF2": 0.77, "RPBE": 0.71}, {"member": "(10-10), at two bonded surface atoms (bare In and bare N)", "note": "Its own record lists a doubt. In its lowest product a fragment is also bonded to a further atom of the surface, and other members may have missed such a form. The program warned of one of its states in HSE06-D3(BJ).", "r²SCAN+rVV10": 2.53, "HSE06-D3(BJ)": 2.8, "rev-vdW-DF2": 2.14, "RPBE": 2.4}], "agreement": {"margin": 0.03, "all methods but RPBE": {"on_each_member's_sign": {"agree": 2, "disagree": 0}, "on_each_pair's_order": {"agree": 1, "disagree": 0}}, "all methods": {"on_each_member's_sign": {"agree": 2, "disagree": 0}, "on_each_pair's_order": {"agree": 1, "disagree": 0}}, "HSE06-D3(BJ) against r²SCAN+rVV10": {"on_each_member's_sign": {"agree": 2, "disagree": 0}, "on_each_pair's_order": {"agree": 1, "disagree": 0}, "mean_difference": 0.28, "mean_absolute_difference_as_percent_of_the_mean_size": 16.7, "mean_absolute_difference_in_changes_between_members_as_percent_of_their_mean_size": 1.2}, "rev-vdW-DF2 against r²SCAN+rVV10": {"on_each_member's_sign": {"agree": 2, "disagree": 0}, "on_each_pair's_order": {"agree": 1, "disagree": 0}, "mean_difference": -0.22, "mean_absolute_difference_as_percent_of_the_mean_size": 13.1, "mean_absolute_difference_in_changes_between_members_as_percent_of_their_mean_size": 19.9}, "RPBE against r²SCAN+rVV10": {"on_each_member's_sign": {"agree": 2, "disagree": 0}, "on_each_pair's_order": {"agree": 1, "disagree": 0}, "mean_difference": -0.12, "mean_absolute_difference_as_percent_of_the_mean_size": 7.2, "mean_absolute_difference_in_changes_between_members_as_percent_of_their_mean_size": 1.2}}}, {"quantity": "the saddle's energy from the gas, in eV", "methods_and_checks": ["Plane-wave PAW DFT on slabs in the DFT code, with no zero-point terms. A learned potential proposed the structures, r²SCAN+rVV10 converged them, and any other method is a single point on those. This sort of step missed our check against measurements. Against 3 measured activation energies of hydrides' and HCl's sticking on Si(001) and Ge(001), with zero-point terms added and the lowest of our mechanisms for each, r²SCAN+rVV10 was off by 0.33 eV on average (98% of their mean size), and too low in each. On the same structures the error was 0.26 eV (77%) in HSE06-D3(BJ), 0.21 eV (62%) in rev-vdW-DF2, 0.19 eV (57%) in RPBE. An apparent activation energy of sticking is only a rough measure of the saddle's energy from the gas. RPBE has no dispersion term, so can put a state that dispersion binds, as it does a large adsorbed molecule, far too high. The methods' agreement is therefore also counted without it."], "members": [{"member": "(0001)-2×2 with metal adatoms, at an adatom and the nearest rest atom (bare In and bare In)", "note": "Its own record lists a doubt. One of its states has partly filled levels, and so no true spin state.", "r²SCAN+rVV10": -0.77, "HSE06-D3(BJ)": -0.5, "rev-vdW-DF2": -0.57, "RPBE": 0.25}, {"member": "(10-10), at two bonded surface atoms (bare In and bare N)", "note": "Its own record lists a doubt. In its lowest product a fragment is also bonded to a further atom of the surface, and other members may have missed such a form. The program warned of one of its states in HSE06-D3(BJ).", "r²SCAN+rVV10": 0.46, "HSE06-D3(BJ)": 0.79, "rev-vdW-DF2": 0.31, "RPBE": 1.51}], "agreement": {"margin": 0.03, "all methods but RPBE": {"on_each_member's_sign": {"agree": 2, "disagree": 0}, "on_each_pair's_order": {"agree": 1, "disagree": 0}}, "all methods": {"on_each_member's_sign": {"agree": 1, "disagree": 1}, "on_each_pair's_order": {"agree": 1, "disagree": 0}}, "HSE06-D3(BJ) against r²SCAN+rVV10": {"on_each_member's_sign": {"agree": 2, "disagree": 0}, "on_each_pair's_order": {"agree": 1, "disagree": 0}, "mean_difference": 0.3, "mean_absolute_difference_as_percent_of_the_mean_size": 48.8, "mean_absolute_difference_in_changes_between_members_as_percent_of_their_mean_size": 4.9}, "rev-vdW-DF2 against r²SCAN+rVV10": {"on_each_member's_sign": {"agree": 2, "disagree": 0}, "on_each_pair's_order": {"agree": 1, "disagree": 0}, "mean_difference": 0.025, "mean_absolute_difference_as_percent_of_the_mean_size": 28.5, "mean_absolute_difference_in_changes_between_members_as_percent_of_their_mean_size": 28.5}, "RPBE against r²SCAN+rVV10": {"on_each_member's_sign": {"agree": 1, "disagree": 1}, "on_each_pair's_order": {"agree": 1, "disagree": 0}, "mean_difference": 1.04, "mean_absolute_difference_as_percent_of_the_mean_size": 168.3, "mean_absolute_difference_in_changes_between_members_as_percent_of_their_mean_size": 2.4}}}, {"quantity": "the adsorption energy, in eV", "methods_and_checks": ["Plane-wave PAW DFT on slabs in the DFT code, with no zero-point terms. A learned potential proposed the structures, r²SCAN+rVV10 converged them, and any other method is a single point on those. This sort of step missed our check against measurements. Against 3 measured activation energies of hydrides' and HCl's sticking on Si(001) and Ge(001), with zero-point terms added and the lowest of our mechanisms for each, r²SCAN+rVV10 was off by 0.33 eV on average (98% of their mean size), and too low in each. On the same structures the error was 0.26 eV (77%) in HSE06-D3(BJ), 0.21 eV (62%) in rev-vdW-DF2, 0.19 eV (57%) in RPBE. An apparent activation energy of sticking is only a rough measure of the saddle's energy from the gas. RPBE has no dispersion term, so can put a state that dispersion binds, as it does a large adsorbed molecule, far too high. The methods' agreement is therefore also counted without it."], "members": [{"member": "(0001)-2×2 with metal adatoms, at an adatom and the nearest rest atom (bare In and bare In)", "note": "Its own record lists a doubt. In its adsorbed state a bond of the surface's own has already changed. One of its states has partly filled levels, and so no true spin state.", "r²SCAN+rVV10": -1.58, "HSE06-D3(BJ)": -1.62, "rev-vdW-DF2": -1.34, "RPBE": -0.46}, {"member": "(10-10), at two bonded surface atoms (bare In and bare N)", "note": "Its own record lists a doubt. In its lowest product a fragment is also bonded to a further atom of the surface, and other members may have missed such a form.", "r²SCAN+rVV10": -2.07, "HSE06-D3(BJ)": -2.01, "rev-vdW-DF2": -1.83, "RPBE": -0.89}], "agreement": {"margin": 0.03, "all methods but RPBE": {"on_each_member's_sign": {"agree": 2, "disagree": 0}, "on_each_pair's_order": {"agree": 1, "disagree": 0}}, "all methods": {"on_each_member's_sign": {"agree": 2, "disagree": 0}, "on_each_pair's_order": {"agree": 1, "disagree": 0}}, "HSE06-D3(BJ) against r²SCAN+rVV10": {"on_each_member's_sign": {"agree": 2, "disagree": 0}, "on_each_pair's_order": {"agree": 1, "disagree": 0}, "mean_difference": 0.01, "mean_absolute_difference_as_percent_of_the_mean_size": 2.7, "mean_absolute_difference_in_changes_between_members_as_percent_of_their_mean_size": 20.4}, "rev-vdW-DF2 against r²SCAN+rVV10": {"on_each_member's_sign": {"agree": 2, "disagree": 0}, "on_each_pair's_order": {"agree": 1, "disagree": 0}, "mean_difference": 0.24, "mean_absolute_difference_as_percent_of_the_mean_size": 13.2, "mean_absolute_difference_in_changes_between_members_as_percent_of_their_mean_size": 0.0}, "RPBE against r²SCAN+rVV10": {"on_each_member's_sign": {"agree": 2, "disagree": 0}, "on_each_pair's_order": {"agree": 1, "disagree": 0}, "mean_difference": 1.15, "mean_absolute_difference_as_percent_of_the_mean_size": 63.0, "mean_absolute_difference_in_changes_between_members_as_percent_of_their_mean_size": 12.2}}}, {"quantity": "the reaction energy, in eV", "methods_and_checks": ["Plane-wave PAW DFT on slabs in the DFT code, with no zero-point terms. A learned potential proposed the structures, r²SCAN+rVV10 converged them, and any other method is a single point on those. This sort of step missed our check against measurements. Against 3 measured activation energies of hydrides' and HCl's sticking on Si(001) and Ge(001), with zero-point terms added and the lowest of our mechanisms for each, r²SCAN+rVV10 was off by 0.33 eV on average (98% of their mean size), and too low in each. On the same structures the error was 0.26 eV (77%) in HSE06-D3(BJ), 0.21 eV (62%) in rev-vdW-DF2, 0.19 eV (57%) in RPBE. An apparent activation energy of sticking is only a rough measure of the saddle's energy from the gas. RPBE has no dispersion term, so can put a state that dispersion binds, as it does a large adsorbed molecule, far too high. The methods' agreement is therefore also counted without it."], "members": [{"member": "(0001)-2×2 with metal adatoms, at an adatom and the nearest rest atom (bare In and bare In)", "note": "Its own record lists a doubt. One of its states has partly filled levels, and so no true spin state.", "r²SCAN+rVV10": -2.85, "HSE06-D3(BJ)": -2.77, "rev-vdW-DF2": -2.41, "RPBE": -1.96}, {"member": "(10-10), at two bonded surface atoms (bare In and bare N)", "note": "Its own record lists a doubt. In its lowest product a fragment is also bonded to a further atom of the surface, and other members may have missed such a form.", "r²SCAN+rVV10": -2.59, "HSE06-D3(BJ)": -2.46, "rev-vdW-DF2": -2.35, "RPBE": -1.32}], "agreement": {"margin": 0.03, "all methods but RPBE": {"on_each_member's_sign": {"agree": 2, "disagree": 0}, "on_each_pair's_order": {"agree": 1, "disagree": 0}}, "all methods": {"on_each_member's_sign": {"agree": 2, "disagree": 0}, "on_each_pair's_order": {"agree": 1, "disagree": 0}}, "HSE06-D3(BJ) against r²SCAN+rVV10": {"on_each_member's_sign": {"agree": 2, "disagree": 0}, "on_each_pair's_order": {"agree": 1, "disagree": 0}, "mean_difference": 0.105, "mean_absolute_difference_as_percent_of_the_mean_size": 3.9, "mean_absolute_difference_in_changes_between_members_as_percent_of_their_mean_size": 19.2}, "rev-vdW-DF2 against r²SCAN+rVV10": {"on_each_member's_sign": {"agree": 2, "disagree": 0}, "on_each_pair's_order": {"agree": 1, "disagree": 0}, "mean_difference": 0.34, "mean_absolute_difference_as_percent_of_the_mean_size": 12.5, "mean_absolute_difference_in_changes_between_members_as_percent_of_their_mean_size": 76.9}, "RPBE against r²SCAN+rVV10": {"on_each_member's_sign": {"agree": 2, "disagree": 0}, "on_each_pair's_order": {"agree": 1, "disagree": 0}, "mean_difference": 1.08, "mean_absolute_difference_as_percent_of_the_mean_size": 39.7, "mean_absolute_difference_in_changes_between_members_as_percent_of_their_mean_size": 146.2}}}]}